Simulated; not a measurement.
{"property": "capture of carriers at a defect's level", "host": "SiGe, ordered as zinc blende (the real alloy is random)", "formula": "SiGe", "space_group": "F-43m", "defect": "Nb on a site of Si", "symbol": "Nb_Si", "level": "(+1/0)", "series": ["Capture at the levels of Nb_Si in SiGe, ordered as zinc blende (the real alloy is random)", "Capture at the (+1/0) level of Nb_Si in SiGe, ordered as zinc blende (the real alloy is random), alone and with a neighbouring defect", "Capture at the (+1/0) level of defects on a site of Si in SiGe, ordered as zinc blende (the real alloy is random)", "Capture at the (+1/0) level of Nb on a group-IV site, in several hosts"], "method": "Every value is calculated by DFT, and not measured, in our plane-wave PAW DFT code. Each is under its method's name: the screened hybrid HSE06; DD-r²SCAN, which is r²SCAN with a share of 1/ε∞ = 0.081 of unscreened exact exchange; the middle-range hybrid HISS; or plain r²SCAN, whose gap is too narrow. The cell has 216 sites, on r²SCAN's lattice, with a shifted 2×2×2 k-mesh and smooth cutoffs centred on 360 eV (HSE06 and HISS) and 390 eV (DD-r²SCAN and r²SCAN). The defect's runs and the band edges take large frozen cores for Ge. Each charge's start came from a search of many sites, shapes and spins in r²SCAN and HSE06. HSE06 relaxed those starts. To find two states that a downhill path joins, one charge's structure is then given the other charge and relaxed. Each method relaxed both states at those spins, and followed each along the line through the minima, with closed shells kept unpolarised. Lower electronic states were searched for at both minima's structures, and not at the other points. The points take a looser SCF tolerance than the default, which moved a test's energy by under 0.2 meV. Where the carrier leaves its orbital on the defect, the difference of the two curves is extended as a straight line. Levels have Kumagai and Oba's correction (Phys. Rev. B 89, 195205), and count from that method's own band edges. Cross-sections follow Alkauskas, Yan and Van de Walle (Phys. Rev. B 90, 075202), on each method's anharmonic curves. All take HSE06's electron–phonon coupling with the bands within 26 meV of the edge, uncorrected for the cell's charge, and a point charge's Sommerfeld factor at HSE06's harmonic mean mass. That analysis is by our own code. There is no spin–orbit coupling, dispersion term, vibrational entropy or narrowing of the gap by vibrations.", "lab_check": {"result": "This kind missed most of the marks that were set before it was compared with measurements. Only its levels passed. The figures are HSE06's, mostly for Si, Ge and GaN, and no gate oxide or silicon nitride was checked.", "levels": "Passed in HSE06 and DD-r²SCAN, and missed in the other two. 55 of 57 were found, and missed by 0.13 eV on average (10% of the gap), and by up to 0.67. DD-r²SCAN's missed by 0.13, HISS's by 0.18 and r²SCAN's by 0.28. Differences within a host missed by 0.14 eV, which is 90% of their mean size, though those over 0.2 eV had the right sign in 93% of pairs. The only three in oxides (Ga₂O₃ and ZnO) were all about 0.4 eV too shallow (34 to 71% of their depth). HSE06's gaps of GaN and AlN are 8% too narrow, and the other hybrids' 5 to 16% too wide. Oxides' gaps may be further off.", "relaxation_energies": "Missed. 20 were too large by 0.17 eV on average (53% of the measured mean), as an offset and not a factor, and the other hybrids' were larger still. In GaN about 0.07 eV of that comes from how the measured ones are defined. Changes within a host were good to 28%, and those over 0.1 eV had the right sign in 96% of pairs. Ten phonon energies were 37% too low, largely as they leave out the ions beyond the cell.", "light": "Missed. All 16 energies were too low, by 0.45 eV on average (17%; DD-r²SCAN's missed by 12% and HISS's by 11%) and by up to 1.3 in ZnO, though changes over 0.2 eV within a host all had the right sign. Ten widths in GaN were within 11% on average, but their order was unreliable.", "cross_sections": "Missed badly. 30 of 44 got a value. The 16 that release under three times their relaxation energy were off by a median factor of 10, and by up to 10⁵. The other 14 were off by a median factor of about 6,000, and by up to 10¹⁰ or more, nearly all too low, as were all 7 at attractive centres.", "barriers": "Missed. The cross-sections' own had a value for only 11, which missed by 0.02 eV on average, or as much as their size. Of the 16 classical barriers on the curves, 8 were under 0.1 eV, and the rest were 0.12 to 2.3 eV. So a high barrier or a small cross-section here doesn't show that the real capture is slow."}, "known_error": "A random sample, of 69 levels of 25 defects, was repeated in HSE06 in a cell about twice as large, at one k-point. In gaps over 2 eV the levels moved by 0.3% of the gap on average, the relaxation energies by 1.5% of their mean and the barriers by 5% of theirs. In narrower gaps those were 1.3%, 7% and 27%, the last mostly in a few cases. Cross-sections typically moved under twofold, but at worst by over 10⁵ (in Ge). By the later, fuller set of those repeats, about one in nine distances between the minima, and one in seven Huang–Rhys factors, moved by 10% or more. Searching 26 crossings in all coordinates changed their barriers by about 20% of their mean, and lowered 5 by over 0.1 eV. In a small cell, VASP's HSE06 repeated 172 sums of the two relaxation energies to 0.3% of their mean in the wider gaps, and to 0.5% in the narrower. In one more it ended in another electronic state, and was 55% higher. A barrier that rests on an extended curve is rough. Searching 47 defects again, with three times the random moves, found a state that was over 0.1 eV lower at 5 of their 154 stable charges (3%), all in oxides.", "definitions": "Q is the mass-weighted distance along the straight line from the higher charge's minimum (x = 0) to the lower's (x = 1). A charge's relaxation energy is its energy at the other's structure above its own minimum. Its phonon energy is from the cell's curvature along Q about that minimum, and its Huang–Rhys factor counts the phonons in its relaxation. A barrier on the curves is the least classical energy at which the two states meet, with the carrier at its band's edge. Tunnelling or a crossing off the line can make a real activation energy far lower, and a repulsive centre's field adds to it. Marcus's is (released − λ)²/4λ, for the mean relaxation energy λ, where the two are within twofold. A capture is inverted if it releases more than the final charge's relaxation energy. Light's energies are vertical ones, between the level and that band's edge. They're given where they lie in the gap and both charges keep the carrier on the defect, and don't show that it glows. A width is at half height, for a Gaussian. It takes one vibration along the line for all those in the cell, and so is narrower than they would give wherever soft and stiff ones both take part. A cross-section is for direct capture by many phonons alone, into one final structure, and is the coefficient over √(3kT/m), with the density-of-states mass. It leaves out capture through excited or hydrogen-like states, other vibrations, Auger capture and light, so a real one can be far larger. The carrier is taken to be in its band, though many oxides trap holes by themselves. A host's atom between the sites, with an empty site beside it, has sometimes just swung aside by about 1 Å, with its bonds whole. A small v is a vacancy.", "notes_with_values_in_HSE06_unless_they_name_another_method": ["Some of these results are doubtful; see the notes after them."], "band_gap_eV": {"HSE06": 1.09, "DD-r²SCAN": 1.1, "HISS": 1.35, "r²SCAN": 0.77}, "level_above_valence_band_eV": {"HSE06": 0.12, "DD-r²SCAN": 0.0, "HISS": -0.05, "r²SCAN": -0.06}, "distance_between_the_minima_u½Å": {"HSE06": 11.12, "DD-r²SCAN": 10.71, "HISS": 10.19, "r²SCAN": 10.91}, "longest_move_of_an_atom_Å": {"HSE06": 0.89, "DD-r²SCAN": 0.86, "HISS": 0.83, "r²SCAN": 0.88}, "states": [{"charge": 1, "net_spin_μB": 0, "structure_in_HSE06": "One Nb lies 0.90 Å from a 4-fold site of Si, with 4 Ge at 2.49 to 2.83 Å and 3 Si at 3.16 Å.", "relaxation_energy_eV": {"HSE06": 0.25, "DD-r²SCAN": 0.13, "HISS": 0.03, "r²SCAN": 0.15}, "phonon_energy_meV": {"HSE06": 14, "DD-r²SCAN": 14, "HISS": 13, "r²SCAN": 14}, "Huang_Rhys_factor": {"HSE06": 18.0, "DD-r²SCAN": 9.4, "HISS": 1.9, "r²SCAN": 11.0}}, {"charge": 0, "net_spin_μB": 1, "structure_in_HSE06": "One Nb lies on a 4-fold site of Si, with 4 Ge at 2.54 Å.", "relaxation_energy_eV": {"HSE06": 0.39, "DD-r²SCAN": 0.47, "HISS": 0.62, "r²SCAN": 0.41}, "phonon_energy_meV": {"HSE06": 13, "DD-r²SCAN": 13, "HISS": 13, "r²SCAN": 12}, "Huang_Rhys_factor": {"HSE06": 31.0, "DD-r²SCAN": 37.0, "HISS": 46.0, "r²SCAN": 33.0}}], "electron_capture": {"reaction": "Nb_Si(+1) + e⁻ → Nb_Si(0)", "centre": "attractive", "energy_released_eV": {"HSE06": 0.97, "DD-r²SCAN": 1.1, "HISS": 1.4, "r²SCAN": 0.84}, "barrier_on_the_curves_eV": {"HSE06": "not found, as the level stops moving", "DD-r²SCAN": "not found, as the level stops moving", "HISS": "not found, as the level stops moving", "r²SCAN": "not found, as the level stops moving"}, "Marcus's_barrier_eV": {"HSE06": 0.33}, "emitted_light_eV": {"HSE06": 0.58, "DD-r²SCAN": 0.63, "HISS": 0.79, "r²SCAN": 0.43}, "its_width_at_0_K_eV": {"DD-r²SCAN": 0.04, "HISS": 0.06, "r²SCAN": 0.03}, "no_cross_section": "No usable electron–phonon coupling was obtained."}, "hole_capture": {"reaction": "Nb_Si(0) + h⁺ → Nb_Si(+1)", "centre": "neutral", "energy_released_eV": {"HSE06": 0.12, "DD-r²SCAN": 0.0, "HISS": -0.05, "r²SCAN": -0.06}, "barrier_on_the_curves_eV": {"HSE06": 0.24, "DD-r²SCAN": 0.27, "HISS": 0.22, "r²SCAN": 0.3}, "Marcus's_barrier_eV": {"HSE06": 0.03}, "absorbed_light_that_frees_the_carrier_eV": {"HSE06": 0.51, "DD-r²SCAN": 0.47, "HISS": 0.57, "r²SCAN": 0.34}, "no_cross_section": "No usable electron–phonon coupling was obtained."}, "agreement_between_methods": {"the_level_lies": {"in the gap's lower half": "HSE06 and DD-r²SCAN", "outside the gap": "HISS and r²SCAN"}, "the_electron's_capture_is": {"inverted": "HSE06, DD-r²SCAN, HISS and r²SCAN"}, "the_hole's_capture_is": {"not inverted": "HSE06, DD-r²SCAN, HISS and r²SCAN"}, "range_of_λ_among_the_hybrids_as_percent_of_its_mean": 7}, "atoms_in_HSE06": {"orbital_that_takes_the_carrier": "By Löwdin's projections at x = 0.5 and one k-point, which can make like atoms differ, it has 73% on Nb1 (mostly d), and 3% on the half of the atoms that is furthest from the defect.", "bonds_and_near_distances_that_change_most_Å_from_+1_to_0": ["Si3–Nb1 3.162 → 3.972", "Si2–Nb1 3.162 → 3.972", "Si1–Nb1 3.162 → 3.942", "Ge4–Nb1 2.828 → 2.542", "Ge2–Si2 2.493 → 2.387", "Si3–Ge3 2.493 → 2.387"], "columns": "atom | place at x = 0, in Å from the defect's middle | move to x = 1, in Å | moments at x = 0 and 1, in μB", "nearest_atoms": ["Nb1 | 0.00 0.00 0.00 | 0.51 -0.51 0.51 | 0.00 0.85", "Ge1 | -0.87 0.87 2.16 | -0.07 0.07 -0.16 | 0.00 0.02", "Ge2 | 2.16 0.87 -0.87 | -0.19 0.07 -0.10 | 0.00 0.02", "Ge3 | -0.87 -2.16 -0.87 | -0.07 0.19 -0.10 | 0.00 0.02", "Ge4 | 1.63 -1.63 1.63 | 0.34 -0.34 0.36 | 0.00 0.02", "Si1 | -2.20 2.20 0.53 | -0.07 0.07 -0.02 | 0.00 0.00", "Si2 | 0.53 2.21 -2.21 | -0.01 0.09 -0.10 | 0.00 0.01", "Si3 | -2.21 -0.53 -2.21 | -0.09 0.01 -0.10 | 0.00 0.01"]}, "curves_in_HSE06": {"columns": "x | Q in u½Å | the cell's energy in eV above its own minimum, of Nb_Si(+1) | of Nb_Si(0). Brackets mark a point that the curve leaves out, as one charge's electrons are changing their state there or before it, and a dash one that wasn't obtained.", "points": ["-0.82 | -9.09 | 2.514 | –", "-0.59 | -6.60 | 1.381 | (1.568)", "-0.40 | -4.44 | 0.614 | 0.910", "-0.23 | -2.61 | 0.199 | 0.571", "0.00 | 0.00 | 0.000 | 0.391", "0.12 | 1.39 | 0.043 | 0.368", "0.25 | 2.78 | 0.145 | 0.352", "0.38 | 4.17 | 0.261 | 0.325", "0.50 | 5.56 | 0.344 | 0.276", "0.62 | 6.95 | 0.364 | 0.201", "0.75 | 8.34 | 0.327 | 0.111", "0.88 | 9.73 | 0.273 | 0.033", "1.00 | 11.12 | 0.250 | 0.000", "1.27 | 14.09 | 0.478 | 0.212", "1.44 | 16.01 | 0.904 | 0.617", "1.65 | 18.31 | 1.721 | 1.397", "1.87 | 20.82 | 2.948 | 2.575"]}, "host_crystal": {"primitive_cell_Å": ["2.7734 -2.7734 0.0000", "-2.7734 0.0000 -2.7734", "2.7734 2.7734 0.0000"], "supercell_matrix": [[3, 6, 3], [3, 0, 3], [3, 0, -3]], "nearest_image_Å": 16.6, "means_over_directions_in_HSE06": {"optical_permittivity": 12.37, "static_permittivity": 12.4}, "masses_of_one_band_and_valley_in_HSE06": {"electron": {"density_of_states": 0.33, "harmonic_mean": 0.26}, "hole": {"density_of_states": 0.46, "harmonic_mean": 0.16}}}, "notes_on_the_results": {"notes_with_values_in_HSE06_unless_they_name_another_method": ["In HSE06, DD-r²SCAN, HISS and r²SCAN the level stops moving along the line before it reaches the conduction band. An excited state, which an extended curve may follow, or other motions could still take it there, so this doesn't show that electrons are captured slowly.", "In HSE06, DD-r²SCAN, HISS and r²SCAN a curve has a hump between the minima, so the straight line is a poor path, and its barriers, phonon energies and cross-sections may be far off.", "In HISS and r²SCAN the level lies outside the gap, so one of the two charges would give up its carrier to a band."]}, "run_times": ["HSE06 relaxation and search for lower electronic states in our DFT code, 3 runs (216 atoms): 38 to 131 s each on one H100.", "HSE06 in our DFT code: both charges' relaxations, the points of both curves, and the searches for lower electronic states (216 atoms): 644 s on one H100.", "HSE06 relaxation of the perfect supercell, and band edges in the primitive cell, in our DFT code (216 atoms): 20 s on one H200.", "HSE06 electron–phonon couplings with the band edges in our DFT code (216 atoms): 116 s on one H100.", "DD-r²SCAN in our DFT code: both charges' relaxations, the points of both curves, and the searches for lower electronic states (216 atoms): 847 s on one H100.", "DD-r²SCAN relaxation of the perfect supercell, and band edges in the primitive cell, in our DFT code (216 atoms): 28 s on one H200.", "HISS in our DFT code: both charges' relaxations, the points of both curves, and the searches for lower electronic states (216 atoms): 731 s on one H100.", "HISS relaxation of the perfect supercell, and band edges in the primitive cell, in our DFT code (216 atoms): 24 s on one H200.", "r²SCAN in our DFT code: both charges' relaxations, the points of both curves, and the searches for lower electronic states (216 atoms): 6,920 s on 32 vCPUs (Intel Xeon).", "r²SCAN relaxation of the perfect supercell, and band edges in the primitive cell, in our DFT code (216 atoms): 45 s on 32 vCPUs (AMD EPYC)."]}